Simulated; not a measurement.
{"formula": "Y2RuAl3", "space_group": "R-3m", "property": "optical response and colour of a metal", "method": {"name": "r²SCAN", "program": "dft", "known_error": "In our tests on 21 metals, its reflectance near 633 nm missed the measured one by 4 percentage points in the median, but by 19 to 28 in copper, TiN and AuAl₂, and in an earlier test by 38 in VN."}, "notes": ["The spectrum is that of independent particles, without local fields or spin–orbit coupling. The free electrons' damping isn't calculated, but taken as 0.1 eV. The transitions between bands are smeared by 0.1 eV, and their lifetimes, which would smooth peaks and dips, are left out.", "A reflectance is a flat surface's at normal incidence, and the colour is that of its mirror reflection in daylight. They and ε are means over polarisations. The film is free-standing and has that mean ε, and the sunlight is AM1.5G. The sphere is far smaller than the wavelength, and a value for a range is a mean over photon energy. The dip is the lowest clear local minimum from 390 to 750 nm, and its place is only rough.", "The lowest plasmon is taken as the first energy at which ε₁ rises through zero with an ε₂ under 2, or under 5 if that zero is sharp. The strongest peak of energy loss can lie far higher. Over 8 eV ε₁ often grazes zero, so the plasmon can be many eV wide, and another zero could have counted. Its energy hasn't been tested against measurement."], "caution": "The crystal's structure or ground state is in some doubt; see the notes after the results.", "structure": {"cell": {"a": 5.471, "c": 13.276}, "sites": [["Y", "6c", 0, 0, 0.3733], ["Ru", "3a", 0, 0, 0], ["Al", "9d", 0.5, 0, 0.5]], "relaxed_in": "r²SCAN", "starting_structure": "a calculated one from the Alexandria database"}, "values": {"unscreened_plasma_energy_of_free_electrons_eV": 4.01, "least_unscreened_plasma_energy_over_polarisations_eV": 3.89, "polarisation_of_plasmon_and_onset": "none, as they are those of the mean ε", "lowest_plasmon_eV": 15.65, "interband_onset_eV": null, "reflectance_percent": {"450 nm": 50, "550 nm": 47, "633 nm": 57, "650 nm": 57}, "permittivity_at_633_nm": {"ε1": -5.0, "ε2": 16}, "dip_in_reflectance": {"wavelength_nm": 530, "reflectance_percent": 47}, "interband_ε2": {"0.5 eV": 46, "0.75 eV": 55, "1 eV": 42, "1.25 eV": 29, "1.5 eV": 20, "2 eV": 15, "3 eV": 12, "5 eV": 9.2}, "plasmonic_quality_−ε1/ε2_at_633_nm": 0.3, "colour_CIELAB": {"L*": 76, "a*": 6, "b*": -1, "C*": 6}, "sunlight_absorbed_by_an_opaque_piece_percent": 41, "daylight_through_a_10_nm_film_percent": 31, "width_of_hyperbolic_range_eV": 0.0, "absorption_of_a_small_sphere_in_water_um2_per_um3": {"400 to 700 nm": 18, "700 to 1350 nm": 5.8}, "mean_interband_ε2_from_800_to_2500_nm": 38}, "ground_state": {"method": "r²SCAN", "program": "dft", "energy_above_hull_meV_per_atom": 59, "magnetic_order": "none"}, "notes_on_the_results": {"notes": ["The free electrons' plasma energy is 4.01 eV (4.1 across c and 3.9 along c). The mean ε₁ first rises through zero at 2.27 eV, but with an ε₂ of 13 that is too damped to count as a plasmon. The lowest zero that is sharp, or has little loss, is the plasmon at 15.65 eV.", "Up to 8 eV, the mean ε₂ of the transitions between bands has a local peak of 11 at 4.8 eV. It is already over 1 at 0.3 eV, the lowest energy that is looked at, so no onset is given. A clear window, in which it stays under 1 just above the plasmon, is looked for only where the plasmon lies under 5 eV.", "At 633 nm, by axis, ε is −2.4 + 15i across c and −10 + 18i along c. Depending on the polarisation, it reflects 53% across c and 65% along c, a contrast of 12 points.", "Between 0.5 and 5 eV, a small sphere of it in water absorbs with its most prominent peak at 4.00 eV, where its cross-section for each volume is 49 μm² per μm³ and ε is −0.20 + 5.7i for the polarisation that absorbs most. The sphere's plasmon needs ε₁ near −3.5 and a small ε₂.", "From 2.19 eV to 2.51 eV, ε₁ is negative for one polarisation and positive for another, and that is the widest of several such stretches. But to count as hyperbolic it has to be larger in size than ε₂ in both, and no such range is 0.05 eV wide. Within that stretch it comes nearest at 2.32 eV, where ε is 1.4 + 14i across c and −1.4 + 13i along c.", "The remaining notes are on the crystal's structure and ground state.", "The crystal lies 59 meV per atom above another structure of this formula, one built by analogy with a form of Sc₂RuAl₃, in space group P6_3/mmc."]}, "run_times": {"this_property": ["r²SCAN single point with independent-particle optics (6 atoms, 8×8×8 k-mesh, 74 bands, k·p interpolation between the k-points): 23 s on 4 vCPUs (AMD EPYC)."]}}